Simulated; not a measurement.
{"formula": "Nd3NiGa10", "space_group": "Pmmm", "property": "optical response and colour of a metal", "method": {"name": "r²SCAN", "program": "our DFT code", "known_error": "In our tests on 21 metals, its reflectance near 633 nm missed the measured one by 4 percentage points in the median, but by 19 to 28 in copper, TiN and AuAl₂, and in an earlier test by 38 in VN."}, "notes": ["The spectrum is that of independent particles, without local fields or spin–orbit coupling. The free electrons' damping isn't calculated, but taken as 0.1 eV. The transitions between bands are smeared by 0.1 eV, and their lifetimes, which would smooth peaks and dips, are left out.", "A reflectance is a flat surface's at normal incidence, and the colour is that of its mirror reflection in daylight. They and ε are means over polarisations. The film is free-standing and has that mean ε, and the sunlight is AM1.5G. The sphere is far smaller than the wavelength, and a value for a range is a mean over photon energy. The dip is the lowest clear local minimum from 390 to 750 nm, and its place is only rough.", "The 4f electrons of Nd are held in the core, so every transition from or to them is missing.", "The lowest plasmon is taken as the first energy at which ε₁ rises through zero with an ε₂ under 2, or under 5 if that zero is sharp. The strongest peak of energy loss can lie far higher. Over 8 eV ε₁ often grazes zero, so the plasmon can be many eV wide, and another zero could have counted. Its energy hasn't been tested against measurement.", "The remaining notes are on the crystal's structure and ground state.", "Nd is calculated as trivalent, with its 4f electrons held in the core, so their moment and levels are left out. Its PAW file is pslibrary's, regenerated with an added f projector that was set by agreement with VASP."], "structure": {"cell": {"a": 4.246, "b": 4.251, "c": 15.168}, "sites": [["Nd", "1a", 0, 0, 0], ["Nd", "2s", 0.5, 0, 0.2513], ["Ni", "1d", 0.5, 0, 0.5], ["Ga", "2q", 0, 0, 0.4158], ["Ga", "2r", 0, 0.5, 0.1578], ["Ga", "2r", 0, 0.5, 0.3168], ["Ga", "2t", 0.5, 0.5, 0.0806], ["Ga", "2t", 0.5, 0.5, 0.4154]], "relaxed_in": "r²SCAN", "starting_structure": "a calculated one from the Materials Project"}, "values": {"unscreened_plasma_energy_of_free_electrons_eV": 3.61, "least_unscreened_plasma_energy_over_polarisations_eV": 2.14, "polarisation_of_plasmon_and_onset": "along b", "lowest_plasmon_eV": 14.26, "interband_onset_eV": null, "reflectance_percent": {"450 nm": 52, "550 nm": 56, "633 nm": 57, "650 nm": 56}, "permittivity_at_633_nm": {"ε1": 4.6, "ε2": 27}, "dip_in_reflectance": {"wavelength_nm": 460, "reflectance_percent": 52}, "interband_ε2": {"0.5 eV": 37, "0.75 eV": 30, "1 eV": 32, "1.25 eV": 29, "1.5 eV": 28, "2 eV": 27, "3 eV": 22, "5 eV": 9.3}, "colour_CIELAB": {"L*": 79, "a*": 1, "b*": 3, "C*": 3}, "sunlight_absorbed_by_an_opaque_piece_percent": 43, "daylight_through_a_10_nm_film_percent": 18, "width_of_hyperbolic_range_eV": 0.0, "absorption_of_a_small_sphere_in_water_um2_per_um3": {"400 to 700 nm": 11, "700 to 1350 nm": 4.1}, "mean_interband_ε2_from_800_to_2500_nm": 31}, "ground_state": {"method": "r²SCAN", "program": "our DFT code", "energy_above_hull_meV_per_atom": 0, "magnetic_order_without_4f_moments": "none"}, "notes_on_the_results": {"notes": ["The free electrons' plasma energy is 3.61 eV (4.2 along a, 4.2 along b and 2.1 along c). The plasmon is given for light polarised along b, where the crystal conducts best. That polarisation's ε₁ first rises through zero at 0.73 eV, but with an ε₂ of 23 that is too damped to count as a plasmon. The lowest zero that is sharp, or has little loss, is the plasmon at 14.26 eV.", "For light polarised along b, the ε₂ of the transitions between bands is already over 1 at 0.3 eV, the lowest energy that is looked at, so no onset is given. A clear window, in which it stays under 1 just above the plasmon, is looked for only where the plasmon lies under 5 eV.", "The absorption of a small sphere of it in water has no strong, clear peak between 0.5 and 5 eV, but rises to 56 μm² per μm³ by 5 eV. The sphere's plasmon needs ε₁ near −3.5 and a small ε₂.", "From 2.04 eV to 2.53 eV, ε₁ is negative for one polarisation and positive for another, and that is the widest of several such stretches. But to count as hyperbolic it has to be larger in size than ε₂ in both, and no such range is 0.05 eV wide. Within that stretch it comes nearest at 2.24 eV, where ε is −1.6 + 22i along a, −0.47 + 23i along b and 3.0 + 24i along c."]}, "run_times": {"this_property": ["Our DFT code, r²SCAN single point with independent-particle optics (14 atoms, 196 k-points, 99 empty bands): 70 min on 4 vCPUs (AMD EPYC)."]}}